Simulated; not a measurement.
{"formula": "ZnMoF6", "space_group": "R-3", "property": "refractive index and optical absorption", "method": {"name": "r²SCAN+U by independent particles, moved to HSE06's gap, without excitons, local fields, phonons or spin–orbit coupling", "program": "dft", "known_error": "We have no test on magnets, and in our tests on 54 other crystals with direct gaps over 1.2 eV, it missed the refractive index measured below the gap by 3% on average."}, "notes": ["Those differ slightly, which adds to the error of any difference between the runs, and can by itself fail a check.", "In a magnet one shift for all transitions is crude, and those within an ion's own shell, which colour many such crystals, are missing.", "The onsets share the error of HSE06's gap. In our one test on a magnet of a 4d or 5d metal HSE06's gap was about 2 eV wider than the measured one, and in 44 magnetic insulators of 3d metals it missed by 0.7 eV on average.", "The remaining notes are on the crystal's structure and ground state.", "The gap in r²SCAN+U may be too narrow, but a U on Mo or W can also open a gap in a crystal that is really a metal.", "r²SCAN+U can choose the wrong magnetic order, or give one to a crystal that really has none."], "caution": "Some of these results are doubtful; see the notes after them.", "structure": {"cell": {"a": 5.077, "c": 14.115}, "sites": [["Zn", "3a", 0, 0, 0], ["Mo", "3b", 0, 0, 0.5], ["F", "18f", 0.0075, 0.3733, 0.2498]], "relaxed_in": "r²SCAN+U (U = 2.7 eV on Mo)", "starting_structure": "a calculated one from the Materials Project"}, "values": {"refractive_index_at_long_wavelengths": 1.61, "electronic_permittivity": 2.6, "refractive_index_at_589_nm": 1.64, "refractive_index_at_589_nm_by_polarisation": {"across c": 1.63, "along c": 1.66}, "birefringence_at_long_wavelengths": 0.017, "birefringence_at_589_nm": 0.024, "abbe_number": null, "onset_of_direct_absorption_at_1_per_μm_eV": 4.53, "onset_above_band_gap_eV": 2.25, "onset_of_direct_absorption_at_10_per_μm_eV": 5.48, "direct_absorption_at_589_nm_per_μm": 0, "efficiency_of_an_ideal_solar_cell_0.5_μm_thick_by_direct_absorption_percent": 2.5}, "ground_state": {"method": "r²SCAN+U", "program": "dft", "energy_above_hull_meV_per_atom": 0, "magnetic_order": "ferromagnetic", "kind_of_order_is_decided_in_this_method": false}, "notes_on_the_results": {"notes": ["Every transition is moved up by 0.41 eV, which makes the least direct gap 2.34 eV, as in HSE06. The band gap in HSE06 is 2.29 eV, and without phonons nothing is absorbed between the two.", "The transition across r²SCAN+U's least direct gap, at Γ, is forbidden or nearly so: its Kane energy 2|p|²/m is under 0.01 eV. No transition at that point up to 3.0 eV higher has a mean Kane energy of 1 eV.", "Direct absorption that is under 1 per μm, but can still matter in a thick piece, begins at the least direct gap of 2.34 eV.", "Some polarisation reaches 1 per μm at 2.38 eV, but from 2.49 to 4.51 eV none does, and only at 5.35 eV do they all. By axis, it is first reached at 5.32 eV across c and 2.38 eV along c. In between, the strongest absorption falls back to 0.00 per μm, at 2.82 eV.", "Up to 9 eV, the mean ε₂, smoothed, has peaks of 1.5 at 5.8 eV, 1.8 at 6.9 eV and 2.3 at 8.1 eV.", "The mean index rises by 0.0107 from 656 to 486 nm, for an Abbe number of 60.0, which doesn't count, since the crystal absorbs at or near those wavelengths.", "Sunlight (AM1.5G) offers 9.2 mA/cm² above the band gap of 2.29 eV, of which a film 500 nm thick on a mirror, with no reflection at its front, absorbs 1.4 by direct transitions. With only the radiative loss of a perfect absorber with that gap, a film's efficiency would be 2.5%.", "A weaker band lies below the main absorption, and the onset at 1 per μm may be either's.", "The remaining notes are on the crystal's structure and ground state.", "The magnetic order is undecided, since the lowest states are too close to rank with confidence.", "The gap depends on the order: in r²SCAN+U and on the same k-points, another state, with opposed spins and no net moment, has a gap that is 0.05 eV wider."]}, "run_times": {"this_property": ["HSE06 single point (8 atoms, 4×4×4 k-mesh, spin-polarised): 11 s on 16 vCPUs (AMD EPYC).", "PBEsol+U single point, 2 runs (8 atoms, 25 k-points, spin-polarised): 5 to 6 s each on 4 vCPUs (AMD EPYC).", "PBEsol+U search for the lowest filling of the orbitals (8 atoms, 25 k-points, spin-polarised, light settings): 10 s on 4 vCPUs (AMD EPYC).", "HSE06 single point (8 atoms, 4×4×4 k-mesh, spin-polarised): 23 s on 16 vCPUs (AMD EPYC).", "r²SCAN+U single point with independent-particle optics (8 atoms, 8×8×8 k-mesh, 29 empty bands, spin-polarised): 8.3 min on 4 vCPUs (AMD EPYC).", "r²SCAN+U single point with independent-particle optics (8 atoms, 8×8×8 k-mesh, 1 k-point for the optics, 17 empty bands, spin-polarised): 13 s on 16 vCPUs (AMD EPYC).", "Together these used 47 vCPU-minutes."]}}